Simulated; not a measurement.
{"formula": "Cs3Rb3MgF8", "space_group": "R-3m", "property": "effective masses", "method": {"name": "r²SCAN without spin–orbit coupling or phonons, as the bare bands' conductivity masses, averaged over each edge's carriers at 300 K", "program": "The DFT code and BoltzTraP2 26.3.1", "known_error": "We have no test on bands as narrow as its holes', whose masses depend strongly on the functional, and whose real carriers often hop as small polarons, while in our tests the electrons' masses of 12 semiconductors were 8% off HSE06's."}, "notes": ["A carrier's mass is the harmonic mean over directions.", "The distance to the next band is the least at one k-point, among the states within 0.1 eV of the edge.", "The remaining notes are on the crystal's structure and ground state.", "The gap of a halide in r²SCAN is typically 25 to 35% too narrow, by our tests."], "caution": "Some of these results are doubtful; see the notes after them.", "values": {"electron_mass_mₑ": 0.68, "electron_masses_by_direction_mₑ": {"in the ab plane": 0.63, "along c": 0.8}, "electron_density_of_states_mass_mₑ": 0.67, "effective_density_of_conduction_states_at_300_K_per_cm3": 1.4e+19, "conduction_bottom_at": "Γ", "distance_to_the_next_conduction_band_eV": 1.83, "hole_mass_mₑ": 5.8, "hole_masses_by_direction_mₑ": {"in the ab plane": 8.5, "along c": 3.5}, "hole_density_of_states_mass_mₑ": 11, "effective_density_of_valence_states_at_300_K_per_cm3": 9.4e+20, "valence_top_at": "Γ", "distance_to_the_next_valence_band_eV": 0.0}, "structure": {"cell": {"a": 7.857, "c": 19.992}, "sites": [["Cs", "9d", 0.5, 0, 0.5], ["Rb", "9e", 0.5, 0, 0], ["Mg", "3a", 0, 0, 0], ["F", "6c", 0, 0, 0.2568], ["F", "18h", 0.1244, 0.8756, 0.0586]], "relaxed_in": "r²SCAN", "starting_structure": "a calculated one from the Alexandria database"}, "ground_state": {"method": "r²SCAN", "program": "dft", "energy_above_hull_meV_per_atom": 59, "magnetic_order": "none"}, "notes_on_the_results": {"notes": ["A check of the slopes at some points suggests that the interpolation makes the holes about 9% too heavy."]}, "run_times": {"this_property": ["r²SCAN single point with band energies (15 atoms, 3×3×3 k-mesh, bands at 28 k-points): 21 s on 4 vCPUs (Intel Xeon).", "r²SCAN single point with band energies, 4 runs (15 atoms, 3×3×3 k-mesh): from 14 s (bands at 159 k-points) to 57 s (bands at 320 k-points) on 16 vCPUs (Intel Xeon), summing to 1.9 min.", "BoltzTraP2, band interpolation and Boltzmann transport (15 atoms, 13 bands, 373 irreducible k-points): 5 s on 4 vCPUs (AMD EPYC).", "Together these used 33 vCPU-minutes."]}}